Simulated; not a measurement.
{"series": "Core levels after a step on several surfaces: first SiCl₄ binds at X–H and loses Cl as HCl; and in this step NH₃ replaces the grafted group's Cl with NH₂, releasing HCl", "what_changes": "the surface", "about": "These values are gathered from the members' own records, and the series may have further members that aren't given here. A pair of members is compared in the methods that have both. The methods disagree on it if two put it in opposite orders, each by more than any stated margin, and it's otherwise too close to tell if one is within that margin. Signs are counted likewise. A percentage is null where the mean size is within the margin. Agreement between methods doesn't show that they're right.", "quantities": [{"quantity": "Si 2p3/2 binding energy from the clean face's vacuum level, in eV", "methods_and_checks": ["Plane-wave PAW DFT in VASP 6.6.1, as the difference of total energies with and without a core hole, corrected on a surface for the hole's periodic images. Each functional takes the same structure, which r²SCAN+rVV10 in our DFT code relaxed, mostly from a learned potential's proposal. Each element's binding energies are tied to one measured line, so the functionals' agreement on their size shows little, and it's their changes between members that test them. The runs have a frozen core, and on our test molecules r²SCAN's 2p shifts of Al, Si, P and S were on average 6 to 7% larger than all-electron PySCF's, by up to 0.6 eV, and some metals' were off by as large a share or more. A small shift whose initial- and final-state parts nearly cancel can be off by a larger one. A member with unlike atoms of an element gives the sort that its note names. Unless the quantity names an element, that atom can be of another element from one member to the next, as the one that binds comes first. Outside metals each face has its own zero, its vacuum level, so a change of binding energy between faces includes that of their potentials, and spectra wouldn't show it as it stands. Members can differ in their site and coverage, and their own records have the known errors."], "members": [{"member": "α-cristobalite SiO₂(101) with 4.9 single silanols per nm²", "note": "2p3/2 of Si in Cl2H2NSi, bonded to N and 2 Cl, and to O of the surface; its sort is unchecked against measurements", "r²SCAN": 108.98, "HSE06": 109.04, "PBEsol": 108.76}, {"member": "β-Si₃N₄(0001) with 6.0 NH₂ and 6.0 NH per nm²", "note": "2p3/2 of Si in Cl2H2NSi, bonded to N and 2 Cl, and to N of the surface; its sort is unchecked against measurements", "r²SCAN": 106.44, "HSE06": 106.5, "PBEsol": 106.25}], "agreement": {"margin": 0.1, "all methods": {"on_each_member's_sign": {"agree": 2, "disagree": 0}, "on_each_pair's_order": {"agree": 1, "disagree": 0}}, "HSE06 against r²SCAN": {"on_each_member's_sign": {"agree": 2, "disagree": 0}, "on_each_pair's_order": {"agree": 1, "disagree": 0}, "mean_difference": 0.06, "mean_absolute_difference_as_percent_of_the_mean_size": 0.1, "mean_absolute_difference_in_changes_between_members_as_percent_of_their_mean_size": 0.0}, "PBEsol against r²SCAN": {"on_each_member's_sign": {"agree": 2, "disagree": 0}, "on_each_pair's_order": {"agree": 1, "disagree": 0}, "mean_difference": -0.205, "mean_absolute_difference_as_percent_of_the_mean_size": 0.2, "mean_absolute_difference_in_changes_between_members_as_percent_of_their_mean_size": 1.2}}}, {"quantity": "Cl 2p3/2 binding energy from the clean face's vacuum level, in eV", "methods_and_checks": ["Plane-wave PAW DFT in VASP 6.6.1, as the difference of total energies with and without a core hole, corrected on a surface for the hole's periodic images. Each functional takes the same structure, which r²SCAN+rVV10 in our DFT code relaxed, mostly from a learned potential's proposal. Each element's binding energies are tied to one measured line, so the functionals' agreement on their size shows little, and it's their changes between members that test them. The runs have a frozen core, and on our test molecules r²SCAN's 2p shifts of Al, Si, P and S were on average 6 to 7% larger than all-electron PySCF's, by up to 0.6 eV, and some metals' were off by as large a share or more. A small shift whose initial- and final-state parts nearly cancel can be off by a larger one. A member with unlike atoms of an element gives the sort that its note names. Unless the quantity names an element, that atom can be of another element from one member to the next, as the one that binds comes first. Outside metals each face has its own zero, its vacuum level, so a change of binding energy between faces includes that of their potentials, and spectra wouldn't show it as it stands. Members can differ in their site and coverage, and their own records have the known errors."], "members": [{"member": "α-cristobalite SiO₂(101) with 4.9 single silanols per nm²", "note": "2p3/2 of Cl in Cl2H2NSi, bonded to Si; its sort is unchecked against measurements", "r²SCAN": 205.85, "HSE06": 205.86, "PBEsol": 205.8}, {"member": "β-Si₃N₄(0001) with 6.0 NH₂ and 6.0 NH per nm²", "note": "2p3/2 of Cl in Cl2H2NSi, bonded to Si; its sort is unchecked against measurements", "r²SCAN": 203.86, "HSE06": 203.85, "PBEsol": 203.82}], "agreement": {"margin": 0.1, "all methods": {"on_each_member's_sign": {"agree": 2, "disagree": 0}, "on_each_pair's_order": {"agree": 1, "disagree": 0}}, "HSE06 against r²SCAN": {"on_each_member's_sign": {"agree": 2, "disagree": 0}, "on_each_pair's_order": {"agree": 1, "disagree": 0}, "mean_difference": 0.0, "mean_absolute_difference_as_percent_of_the_mean_size": 0.0, "mean_absolute_difference_in_changes_between_members_as_percent_of_their_mean_size": 1.0}, "PBEsol against r²SCAN": {"on_each_member's_sign": {"agree": 2, "disagree": 0}, "on_each_pair's_order": {"agree": 1, "disagree": 0}, "mean_difference": -0.045, "mean_absolute_difference_as_percent_of_the_mean_size": 0.0, "mean_absolute_difference_in_changes_between_members_as_percent_of_their_mean_size": 0.5}}}, {"quantity": "N 1s binding energy from the clean face's vacuum level, in eV", "methods_and_checks": ["Plane-wave PAW DFT in VASP 6.6.1, as the difference of total energies with and without a core hole, corrected on a surface for the hole's periodic images. Each functional takes the same structure, which r²SCAN+rVV10 in our DFT code relaxed, mostly from a learned potential's proposal. Each element's binding energies are tied to one measured line, so the functionals' agreement on their size shows little, and it's their changes between members that test them. The runs have a frozen core, and on our test molecules r²SCAN's 2p shifts of Al, Si, P and S were on average 6 to 7% larger than all-electron PySCF's, by up to 0.6 eV, and some metals' were off by as large a share or more. A small shift whose initial- and final-state parts nearly cancel can be off by a larger one. A member with unlike atoms of an element gives the sort that its note names. Unless the quantity names an element, that atom can be of another element from one member to the next, as the one that binds comes first. Outside metals each face has its own zero, its vacuum level, so a change of binding energy between faces includes that of their potentials, and spectra wouldn't show it as it stands. Members can differ in their site and coverage, and their own records have the known errors."], "members": [{"member": "α-cristobalite SiO₂(101) with 4.9 single silanols per nm²", "note": "1s of N in Cl2H2NSi, bonded to 2 H and Si; its sort is unchecked against measurements", "r²SCAN": 405.02, "HSE06": 405.07, "PBEsol": 405.03}, {"member": "β-Si₃N₄(0001) with 6.0 NH₂ and 6.0 NH per nm²", "note": "1s of N in Cl2H2NSi, bonded to 2 H and Si; its sort is unchecked against measurements", "r²SCAN": 402.63, "HSE06": 402.64, "PBEsol": 402.61}], "agreement": {"margin": 0.1, "all methods": {"on_each_member's_sign": {"agree": 2, "disagree": 0}, "on_each_pair's_order": {"agree": 1, "disagree": 0}}, "HSE06 against r²SCAN": {"on_each_member's_sign": {"agree": 2, "disagree": 0}, "on_each_pair's_order": {"agree": 1, "disagree": 0}, "mean_difference": 0.03, "mean_absolute_difference_as_percent_of_the_mean_size": 0.0, "mean_absolute_difference_in_changes_between_members_as_percent_of_their_mean_size": 1.7}, "PBEsol against r²SCAN": {"on_each_member's_sign": {"agree": 2, "disagree": 0}, "on_each_pair's_order": {"agree": 1, "disagree": 0}, "mean_difference": -0.005, "mean_absolute_difference_as_percent_of_the_mean_size": 0.0, "mean_absolute_difference_in_changes_between_members_as_percent_of_their_mean_size": 1.3}}}, {"quantity": "shift from the substrate's own line, of a surface atom that the species has changed, in eV", "methods_and_checks": ["Plane-wave PAW DFT in VASP 6.6.1, as the difference of total energies with and without a core hole, corrected on a surface for the hole's periodic images. Each functional takes the same structure, which r²SCAN+rVV10 in our DFT code relaxed, mostly from a learned potential's proposal. Each element's binding energies are tied to one measured line, so the functionals' agreement on their size shows little, and it's their changes between members that test them. The runs have a frozen core, and on our test molecules r²SCAN's 2p shifts of Al, Si, P and S were on average 6 to 7% larger than all-electron PySCF's, by up to 0.6 eV, and some metals' were off by as large a share or more. A small shift whose initial- and final-state parts nearly cancel can be off by a larger one. A member with unlike atoms of an element gives the sort that its note names. Unless the quantity names an element, that atom can be of another element from one member to the next, as the one that binds comes first. Outside metals each face has its own zero, its vacuum level, so a change of binding energy between faces includes that of their potentials, and spectra wouldn't show it as it stands. Members can differ in their site and coverage, and their own records have the known errors."], "members": [{"member": "α-cristobalite SiO₂(101) with 4.9 single silanols per nm²", "note": "1s of surface O bonded to Si, and to Si of the species; its sort is unchecked against measurements", "r²SCAN": 0.28, "HSE06": 0.25, "PBEsol": 0.27}, {"member": "β-Si₃N₄(0001) with 6.0 NH₂ and 6.0 NH per nm²", "note": "1s of surface N bonded to H and Si, and to Si of the species; its sort is unchecked against measurements", "r²SCAN": 1.06, "HSE06": 1.06, "PBEsol": 0.99}], "agreement": {"margin": 0.1, "all methods": {"on_each_member's_sign": {"agree": 2, "disagree": 0}, "on_each_pair's_order": {"agree": 1, "disagree": 0}}, "HSE06 against r²SCAN": {"on_each_member's_sign": {"agree": 2, "disagree": 0}, "on_each_pair's_order": {"agree": 1, "disagree": 0}, "mean_difference": -0.015, "mean_absolute_difference_as_percent_of_the_mean_size": 2.2, "mean_absolute_difference_in_changes_between_members_as_percent_of_their_mean_size": 3.8}, "PBEsol against r²SCAN": {"on_each_member's_sign": {"agree": 2, "disagree": 0}, "on_each_pair's_order": {"agree": 1, "disagree": 0}, "mean_difference": -0.04, "mean_absolute_difference_as_percent_of_the_mean_size": 6.0, "mean_absolute_difference_in_changes_between_members_as_percent_of_their_mean_size": 7.7}}}]}